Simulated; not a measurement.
{"formula": "Ti2Ga3Al", "space_group": "Cmmm", "property": "plasma frequency and Fermi velocity", "method": {"name": "r²SCAN", "program": "The DFT code and BoltzTraP2 26.3.1", "known_error": "In our tests on 28 metals, its plasma frequencies missed the measured ones by 13% in the median and were mostly too high, most of all in the magnets Fe and FeSn, at 1.7 and 2.6 times the measured."}, "notes": ["BoltzTraP2 interpolated the bands from 375 irreducible k-points. The sums over the Fermi surface are at 300 K, without spin–orbit coupling. The plasma frequency is Drude's, unscreened. All electrons are taken to have one mean free path λ, which isn't calculated. Correlations that make electrons heavier are left out."], "structure": {"cell": {"a": 3.826, "b": 12.141, "c": 3.978}, "sites": [["Ti", "4i", 0, 0.3456, 0], ["Ga", "2a", 0, 0, 0], ["Ga", "4j", 0, 0.1746, 0.5], ["Al", "2c", 0.5, 0, 0.5]], "relaxed_in": "r²SCAN", "starting_structure": "a calculated one from the Alexandria database"}, "values": {"plasma_frequency_eV": 3.7, "rms_fermi_velocity_1e5_m_per_s": 4.77, "resistivity_times_mean_free_path_1e-16_ohm_m2": 18.4, "lowest_plasma_frequency_eV": 3.08, "highest_plasma_frequency_eV": 4.19, "resistivity_times_mean_free_path_along_best_axis_1e-16_ohm_m2": 14.0, "resistivity_times_mean_free_path_along_worst_axis_1e-16_ohm_m2": 24.7}, "ground_state": {"method": "r²SCAN", "program": "dft", "energy_above_hull_meV_per_atom": 5, "magnetic_order": "none"}, "notes_on_the_results": {"notes": ["The plasma frequency is 4.19 eV along a, 3.75 along b and 3.08 along c, with a root mean square of 3.70. On their own k-mesh, these sums have 0.35 states per eV and atom at the Fermi level.", "The resistivity times λ is 14.0 × 10⁻¹⁶ Ω m² along a, 19.6 along b and 24.7 along c, with a harmonic mean of 18.4."]}, "run_times": {"this_property": ["r²SCAN single point with band energies, 2 runs (6 atoms, 480 k-points): 13 s (bands at 149 k-points) and 20 s (bands at 320 k-points) on 4 vCPUs (AMD EPYC).", "r²SCAN single point with band energies (6 atoms, 480 k-points, bands at 375 k-points): 7 s on 16 vCPUs (AMD EPYC).", "BoltzTraP2, band interpolation and Boltzmann transport, 2 runs (6 atoms, 4 bands): 6 s (149 irreducible k-points) and 6 s (375 irreducible k-points) on 4 vCPUs (AMD EPYC).", "Together these used 4.9 vCPU-minutes."]}}